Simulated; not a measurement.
{"formula": "Ce(HCO2)3", "space_group": "R3m", "property": "orbital make-up of the electronic states", "method": {"name": "r²SCAN+U (U = 1 eV on Ce), with Löwdin's projections of the states", "program": "dft", "known_error": "We haven't tested it with a U on an f shell, and without a U another choice of orbitals often changes a share by 10 to 60% of itself, and typically moves a centre by 0.1 eV, or by 0.3 for an early metal's d and 0.7 for a metal's p."}, "notes": ["The DFT code projects the states on free atoms' orbitals, made orthogonal by Löwdin's method, and our own script averages over energy, so counts and shares are approximate.", "A shell's centre is the mean energy of the middle 80% of its filled states, over all its element's atoms, and its marks are the means around their 10% and 90% points. Its count includes its share of the bonds, so a formally empty shell has one too.", "Energies are from the valence-band top, and states are counted down to −12 eV. A shell may have gaps between its marks, so its centre is a mean and needn't be a level. Weight in a distant band can pull a mark far out, and the centre too.", "The U lowers the filled states of the shell that it acts on and raises the empty ones, so these figures depend on its size.", "The shares of the highest filled and the lowest empty state are means over any states that are degenerate with them. Those within 0.3 eV can differ, since a flatter band nearby can outweigh that state.", "Most metals' empty p shells aren't projected on, so their neighbours' counts and shares take in part of that weight.", "The d shell of Ce is wide enough to take in part of the neighbours' states, so its weight in the filled states can be too high.", "These states are calculated without spin–orbit coupling, which would split Ce 4f.", "The remaining notes are on the crystal's structure and ground state.", "In our tests on UO₂, CeO₂ and CeF₃, the gap in r²SCAN+U was about 1 to 3 eV too narrow (against the measured gaps in Chen and Kaltsoyannis, J. Phys. Chem. C 126, 11426, 2022; Lukens et al., Chemical Science, 2023; and Itoh et al., Journal of Luminescence, 2009).", "r²SCAN+U can choose the wrong magnetic order, or give one to a crystal that really has none."], "caution": "Some of these results are doubtful; see the notes after them.", "values": {"filled_shells": {"Ce 5d": {"electrons_per_atom": 1.1, "centre_eV": -5.81, "lower_mark_eV": -9.5, "upper_mark_eV": -3.0}, "Ce 4f": {"electrons_per_atom": 1.1, "centre_eV": -0.19, "lower_mark_eV": -2.9, "upper_mark_eV": 0.0}, "H 1s": {"electrons_per_atom": 0.8, "centre_eV": -7.5, "lower_mark_eV": -11.1, "upper_mark_eV": -2.5}, "C 2p": {"electrons_per_atom": 1.9, "centre_eV": -7.81, "lower_mark_eV": -10.9, "upper_mark_eV": -5.8}, "O 2p": {"electrons_per_atom": 4.6, "centre_eV": -5.05, "lower_mark_eV": -8.9, "upper_mark_eV": -2.7}}, "shares_within_0.3_eV_of_the_valence_band_top_percent": {"Ce 4f": 98, "O 2p": 1}, "shares_within_0.3_eV_of_the_conduction_band_bottom_percent": {"Ce 4f": 97, "C 2p": 1, "O 2p": 1, "Ce 5d": 1}, "shares_of_the_highest_filled_state_percent": {"Ce 4f": 98, "O 2p": 2}, "shares_of_the_lowest_empty_state_percent": {"Ce 4f": 95, "C 2p": 3, "O 2p": 1}, "other_spins_edge_below_the_valence_band_top_eV": 2.12, "other_spins_edge_above_the_conduction_band_bottom_eV": 0.63, "top_and_bottom_have_opposite_spins": false}, "structure": {"cell": {"a": 10.676, "c": 4.128}, "sites": [["Ce", "3a", 0, 0, 0], ["H", "9b", 0.1617, 0.8383, 0.461], ["C", "9b", 0.1804, 0.8196, 0.2085], ["O", "9b", 0.1345, 0.8655, 0.9859], ["O", "9b", 0.2482, 0.7518, 0.1637]], "relaxed_in": "r²SCAN+U (U = 1 eV on Ce)", "starting_structure": "a measured one from the Crystallography Open Database"}, "ground_state": {"method": "r²SCAN+U", "program": "dft", "energy_above_hull_meV_per_atom": 121, "magnetic_order": "ferromagnetic", "kind_of_order_is_decided_in_this_method": false}, "notes_on_the_results": {"notes": ["What a shell has below the lowest energy that is counted, as in the 2s bands of N, O and F, is left out, so its count can be short. That limit may run through a band here, so the marks and centres of H 1s and C 2p may depend on it.", "The remaining notes are on the crystal's structure and ground state.", "The magnetic order is undecided, since the lowest states are too close to rank with confidence.", "The gap depends on the order: in r²SCAN+U and on the same k-points, another state, with opposed spins and no net moment, has a gap that is 0.07 eV wider.", "The electrons with a U may settle in several states, and this is the lowest that a search found in this cell."]}, "run_times": {"this_property": ["r²SCAN+U single point with density of states (13 atoms, 7×7×7 k-mesh, 15×15×15 k-mesh for the density of states, spin-polarised): 99 s on 16 vCPUs (AMD EPYC)."]}}